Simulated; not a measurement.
{"step": "Al(CH3CH(CH2)CH3)Br2* → AlBr2* + CH3CH(CH2)CH3*", "abbreviations": {"CH3CH(CH2)CH3": "isobutyl, C4H9"}, "face": "γ-TiAl(110)", "about": "Part of a network of reactions for the thermal atomic layer deposition of TiAl on itself. The slab was cut from the crystal at rev-vdW-DF2's lattice (a = 2.808, c = 4.064 Å), and is 8.4 Å thick, with its lowest 57% of atoms held and Al outermost. Its indices are those of the usual four-atom cell, whose a is √2 times that one. In rev-vdW-DF2 it had the lowest surface energy, by only 1 to 3%, of 8 endings of 5 low-index faces that aren't polar, each in its smallest cell, at chemical potentials midway between those of the film's equilibria with its two neighbouring solids. In rev-vdW-DF2's tests of this slab with Cl, CO and an adatom, a finer k-mesh than the energies' moved an energy of adsorption by up to 0.02 eV (1.3%), a wider cell (where the site was the same) by 0.02 eV (1.4%), and more held layers by 0.09 eV (6.0%), where the percentages are of those energies' mean size. The film is taken to be this form of the crystal, though it may grow in another, or be amorphous. The clean slab has no moment in rev-vdW-DF2, but r²SCAN+rVV10 has a magnetic state that is 5 meV an atom lower, which isn't used.", "method": "Plane-wave PAW DFT in our DFT code. rev-vdW-DF2 made the structures and vibrations, from starts that learned potentials proposed, and r²SCAN+rVV10, optB88-vdW and RPBE are single points on those structures. optB88-vdW is close kin to rev-vdW-DF2, so their agreement shows little, and RPBE has no dispersion, so it binds large fragments too weakly. A star marks what is adsorbed. Each fragment is alone in its cell on a clean face, where a film that grows is crowded and rough. Energies are electronic, with no zero-point energy unless they say so. The slab is Al48Ti36, with its lowest 48 atoms held, in a cell of 1.37 nm² by 27.5 Å, with a dipole correction. Its k-mesh is 2×2 shifted for structures and 3×3 for energies, which are extrapolated from a Gaussian smearing of 0.2 eV. Each energy had a search for lower electronic states. rev-vdW-DF2's also tested for a magnet, and the other methods have spin only where it found one. Wavenumbers are with the slab held still, so by the reduced mass the stretch of a bond to one of its atoms is too low, by up to about half where that atom is much the lighter. Reactants and products are each at their lowest found, and apart, from runs that aren't among those timed here. Free molecules and solids were relaxed in rev-vdW-DF2 too, in cells and meshes of their own, and each method has one cutoff for them and the slab. Atoms count as bonded within 1.22 times the sum of their covalent radii plus 0.1 Å, and hollows of different stacking aren't told apart.", "search": "The learned potential PET-MAD began 18 scans and 40 guesses with the bonds half made, and refined the lowest, which it also tried at 24 other places. Another learned potential climbed from 32 copies of the lowest tops. DFT tried 3 of the lowest paths, and a lower one may exist. Moves between sites and conformers are taken to be faster than the step. One calculator jumped between all these structures, which is the likely cause of any warning on its trajectory's energy.", "known_errors": ["Against 15 barriers of small molecules on Ru, Rh, Ir and NiAl, derived from measurements (three are those of functionals that match molecular beams, one of them RPBE), the mean absolute error was 0.41 eV (46% of the mean size) in rev-vdW-DF2, 0.50 (55%) in r²SCAN+rVV10, 0.35 (39%) in optB88-vdW and 0.16 (18%) in RPBE. On average rev-vdW-DF2 put the 7 from the gas 0.56 eV (77%) too low, the 5 splittings on the surface 0.29 eV (31%) too low and the 3 recombinations 0.28 eV (22%) too high. In rev-vdW-DF2, 29 differences between them of over 0.2 eV (0.87 on average) were 58% off, and 86% had the right sign. So rev-vdW-DF2 missed our pass mark (0.2 eV and 25%, with differences under 50% off and 85% right in sign). RPBE met it. Trends between faces are barely tested. No measured case had a halogen, a precursor or a large ligand, or was on Mo or a silicide.", "In all 26 whole reactions that were checked against tabulated enthalpies (of metal halides, carbonyls and RuO₄), all four methods put the way from the gaseous precursor to the film too far uphill, by a mean 1.6 to 1.9 eV a molecule (47% to 57% of the mean size). Their spread doesn't show this error, and how it's shared among the steps is unknown.", "A random 162 steps were searched again on PET-MAD alone, about three times as hard and from another seed. In rev-vdW-DF2 its top was over 0.1 eV lower (about 14% of a typical barrier) in 24, and that much higher in 11. Only 10 of the lower ones were converged saddles that lead to the products, and those were at most 0.5 eV lower.", "As a test of the program alone, VASP made r²SCAN+rVV10 single points on the same structures for 1099 steps of smaller fragments without spin. Its barriers differed from our DFT code's by a mean 0.004 eV (0.6% of their mean size), and by at most 0.03."], "outcome": "The top is a saddle that was converged on DFT's forces, with a negative curvature along its mode. DFT relaxations from its two sides gave the structures before and after it. Those could stop at 0.05 eV/Å, so either may be a shelf and no true minimum.", "top_above_the_reactants_eV": {"rev-vdW-DF2": 0.34, "r²SCAN+rVV10": 0.32, "optB88-vdW": 0.36, "RPBE": 0.36, "range": "0.04 eV, 12% of their mean size (0.04 eV without RPBE)"}, "top_above_the_free_molecule_eV": {"rev-vdW-DF2": -1.62, "r²SCAN+rVV10": -1.74, "optB88-vdW": -1.63, "RPBE": -0.46, "range": "1.28 eV, 94% of their mean size (0.12 eV without RPBE)", "signs": "agree"}, "reaction_energy_eV": {"rev-vdW-DF2": 0.27, "r²SCAN+rVV10": 0.31, "optB88-vdW": 0.29, "RPBE": 0.06, "range": "0.25 eV, 108% of their mean size (0.04 eV without RPBE)", "signs": "agree"}, "rates": {"about": "By transition-state theory, at kT/h over the highest in free energy of the top and the two sides, with no tunnelling, diffusion or count of equivalent paths. Where two fragments meet, a constant is per site, and is to be multiplied by both coverages. The adsorbate's atoms vibrate harmonically on a rigid slab, with imaginary modes and those under 50 cm⁻¹ raised to that, which understates the entropy of what is loosely bound.", "°C": [200, 300, 400], "forward": {"rev-vdW-DF2_zero_point_change_to_the_top_eV": 0.0, "rev-vdW-DF2_prefactor_over_the_top_at_300_°C_per_s": "1.9e+12", "log10_rate_constant_per_s": {"rev-vdW-DF2": [8.7, 9.3, 9.7], "r²SCAN+rVV10": [8.8, 9.4, 9.8], "optB88-vdW": [8.5, 9.1, 9.6], "RPBE": [8.5, 9.1, 9.6], "range": [0.3, 0.3, 0.2], "range_without_RPBE": [0.3, 0.3, 0.2]}}, "backward": {"rev-vdW-DF2_zero_point_change_to_the_top_eV": 0.01, "rev-vdW-DF2_prefactor_over_the_top_at_300_°C_per_s": "7.1e+11", "log10_rate_constant_per_s": {"rev-vdW-DF2": [11.0, 11.2, 11.3], "r²SCAN+rVV10": [11.6, 11.6, 11.6], "optB88-vdW": [11.0, 11.1, 11.2], "RPBE": [8.6, 9.1, 9.5], "range": [3.0, 2.5, 2.1], "range_without_RPBE": [0.6, 0.5, 0.4]}}, "from_the_gas": {"about": "Of an ideal gas that is trapped at every collision, and then either leaves or takes this step, on 15 sites a nm².", "collisions_per_site_and_s_at_10_Pa": [5200.0, 4700.0, 4300.0], "log10_chance_per_collision": {"rev-vdW-DF2": [0.0, 0.0, 0.0], "r²SCAN+rVV10": [0.0, 0.0, 0.0], "optB88-vdW": [0.0, 0.0, 0.0], "RPBE": [-1.5, -2.2, -2.7], "range": [1.5, 2.2, 2.7], "range_without_RPBE": [0.0, 0.0, 0.0]}}}, "in_rev-vdW-DF2": {"apart": {"Al(CH3CH(CH2)CH3)Br2*": "Al to 4 Al and 1 Ti; Br to 1 Al (×2)", "AlBr2*": "Al to 4 Al and 1 Ti; Br to 1 Al (×2)", "CH3CH(CH2)CH3*": "C to 1 Al"}, "along_the_path": {"before": {"eV_against_the_top_on_the_structures_mesh": 0.0, "parting_Al1–C4_Å": 2.37, "bonded": "Al to 4 Al and 1 Ti; Br to 1 Al (×2); C to 1 Al"}, "top": {"eV_against_the_top_on_the_structures_mesh": 0.0, "parting_Al1–C4_Å": 2.55, "bonded": "Al to 4 Al and 1 Ti; Br to 1 Al (×2); C to 1 Al"}, "after": {"eV_against_the_top_on_the_structures_mesh": -0.03, "parting_Al1–C4_Å": 3.18, "bonded": "Al to 4 Al and 1 Ti; Br to 1 Al (×2); C to 1 Al"}}, "at_the_top": {"bonds_to_the_slab_Å": {"Al1–Al(s)": [2.65, 2.83, 2.88, 3.03], "Al1–Ti(s)": [2.65], "Br2–Al(s)": [2.96], "Br3–Al(s)": [2.67], "C4–Al(s)": [2.11]}, "own_bonds_Å": {"Al1–Br2": 2.41, "Al1–Br3": 2.46, "Al1–C4": 2.55, "C4–C7": 1.55, "C7–C9": 1.53, "C7–C13": 1.53}, "bader_charge_e": -1.43, "bader_charges_e": {"Al1": 0.95, "Br2": -0.77, "Br3": -0.8, "C4": -0.75, "C7": 0.07, "C9": 0.01, "C13": 0.03}, "work_function_eV": {"clean": 4.29, "with_it": 4.54}, "d_band_centre_of_the_bonded_atoms_when_clean_eV": 1.13, "largest_move_of_a_slab_atom_Å": 0.3, "wavenumbers_cm-1": "17 25 42 51 63 69 84 91 96 126 148 179 240 250 299 316 323 375 400 501 612 783 895 919 938 1001 1043 1145 1156 1204 1301 1310 1346 1357 1370 1428 1434 1445 1449 2849 2871 2914 2918 2925 2981 2989 2994 2995", "structure_Å": "Al1 0.00 0.00 1.40; Br2 -0.85 -1.78 2.79; Br3 1.78 1.04 2.74; C4 -1.71 1.64 2.33; H5 -1.20 0.99 3.08; H6 -1.13 2.58 2.34; C7 -3.13 1.89 2.93; H8 -3.73 2.43 2.17; C9 -3.84 0.58 3.26; H10 -3.30 0.03 4.05; H11 -3.91 -0.08 2.38; H12 -4.86 0.77 3.63; C13 -3.03 2.79 4.16; H14 -4.03 3.00 4.58; H15 -2.56 3.76 3.92; H16 -2.43 2.31 4.95; Ti(s) 0.13 -0.12 -1.25; Al(s) -2.01 1.31 0.27; Al(s) 2.24 1.29 0.12; Al(s) 2.19 -1.53 -0.02; Al(s) -1.94 -1.56 0.05"}}, "notes": ["No barrier was sought between the gas and its adsorbed state."], "doubts": ["Some of these results are doubtful; see the notes after them."], "notes_on_the_results": {"doubts": ["On a rigid slab the saddle has no imaginary mode, so its lowest one is left out of the rates."]}, "run_times": ["a search for a fragment's poses with the learned potential PET-MAD (100 atoms): 1,758 s on 16 vCPUs (Intel Xeon).", "a search for a step's saddles with the learned potential PET-MAD (100 atoms): 1,104 s on 16 vCPUs (AMD EPYC).", "rev-vdW-DF2 search for a saddle and its ends in our DFT code, with the learned potential PET-MAD choosing the steps, 2 runs (100 atoms): 388 to 2,718 s each on 16 vCPUs (AMD EPYC).", "rev-vdW-DF2 relaxation of a slab in our DFT code (84 atoms): 24 s on 16 vCPUs (AMD EPYC).", "rev-vdW-DF2 single point on a slab in our DFT code, with a search for lower electronic states, 3 runs (84 to 100 atoms): 22 to 633 s each on 16 vCPUs (AMD EPYC, Intel Xeon).", "r²SCAN+rVV10 single point on a slab in our DFT code, with a search for lower electronic states, 2 runs (84 to 100 atoms): 122 to 164 s each on 16 vCPUs (AMD EPYC).", "optB88-vdW single point on a slab in our DFT code, with a search for lower electronic states, 2 runs (84 to 100 atoms): 37 to 75 s each on 16 vCPUs (AMD EPYC, Intel Xeon).", "RPBE single point on a slab in our DFT code, with a search for lower electronic states, 2 runs (84 to 100 atoms): 27 to 108 s each on 16 vCPUs (AMD EPYC, Intel Xeon).", "searches for saddles and their ends with a learned potential, and not DFT (100 atoms): 25 s on one shared H100.", "rev-vdW-DF2 force constants of an adsorbate by finite differences in our DFT code, 3 runs (100 atoms): 500 to 1,523 s each on 16 vCPUs (AMD EPYC, Intel Xeon)."]}